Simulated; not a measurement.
{"material": "amorphous SiO₂/largely crystalline HfO₂ with an oxide layer of 50% Ga and 50% Y", "family": "dipole layers between amorphous silica and largely crystalline hafnia", "design": {"dopant": "Ga", "codopant": "Y", "share": 50}, "added_cations_1e14_per_cm2": {"Ga": 3.63, "Y": 3.63}, "method": "Learned potentials made this structure. NEP89 quenched the two films, and PET-MAD relaxed them, and then, with every mass set to 25 u, melted the middle of the stack at 5000 K, held it at 3200 K for 4.5 ps, cooled it to 1400 K in 9 ps and then to 100 K, and relaxed it. r²SCAN at 500 eV (PAW, Γ point, dipole correction) then relaxed it for up to 12 steps, towards 0.12 eV/Å. Atoms tagged 0 stayed where the potentials put them, and those tagged 2 moved as one body. The undoped stacks' and crystalline oxides' values were calculated beforehand in the DFT code, with the same PAW files. A threshold shift is the vacuum step of a blank, which is the same stack with a layer of HfO₂, less this stack's.", "check_against_measurements": "This method missed its check: for six elements, differences between mean shifts were 0.32 V off, where 0.25 was allowed and predicting no change gives 0.44. That supports a large change's direction, and not its size. The other quantities are unchecked. No measured shift was compared for Ga. Measured with Y alone, in other stacks: −0.14 V for 0.1 nm of its oxide, and −0.22 V for 0.7 nm (Zheng et al., IEEE Transactions on Electron Devices, 2022).", "limits": "There is no silicon channel, gate metal or fixed charge, and the layer was put at the interface by hand. The potentials have no explicit long-range electrostatics. PET-MAD's energies favour large dipoles more than r²SCAN's do, so it probably exaggerates differences between layers. The slab's free faces can set its gap. The melt's height is fixed by an assumed volume for each oxide, which the added thickness mostly repeats.", "note": "This is one small glass. Its step scatters from glass to glass by 0.6 to 1.2 V, depending on the layer, so only the mean of many is a prediction. A state's shares are as the DFT code divides it among the atoms, and another division would give other shares.", "zero_of_the_shifts": "The blank only adds HfO₂ to HfO₂, which should shift nothing, yet its vacuum step lies 0.26 ± 0.05 V from that of the stack with no layer, for an unknown cause. So the zero of these shifts is unsure by about that much, and those from the blank were mostly more negative than the measured ones. This layer's mean shift is negative from the blank and positive from the stack with no layer, so the calculation doesn't show which way it moves a threshold.", "threshold_shift_of_all_cells_V": {"mean": -0.249, "standard_error": 0.071, "cells": 126, "mean_from_the_stack_with_no_layer": 0.009}, "r2SCAN": {"vacuum_step_hafnia_less_silica_eV": -1.284, "slab_gap_eV": 4.362, "highest_filled_state_shares": {"O": 0.95, "Si": 0.02, "Hf": 0.0, "Ga": 0.01, "Y": 0.02}, "lowest_empty_state_shares": {"O": 0.4, "Si": 0.0, "Hf": 0.59, "Ga": 0.01, "Y": 0.0}, "threshold_shift_V": -0.26, "largest_force_left_eV_per_angstrom": 1.161, "dopants": {"Ga": {"effective_coordination_number": 4.09, "oxygen_bond_angstrom": 1.862, "share_of_its_oxygens_on_Si": 0.53, "share_of_its_oxygens_on_Hf": 0.53}, "Y": {"effective_coordination_number": 5.12, "oxygen_bond_angstrom": 2.258, "share_of_its_oxygens_on_Si": 0.58, "share_of_its_oxygens_on_Hf": 0.68}}, "Si_O_Si_bridges": 39, "oxygens_on_one_Si": 18, "O_O_bonds": 0}, "structure_from_the_learned_potentials": {"cell_angstrom": [10.5, 10.5, 29.0], "elements": "O Si Si Si O O O Si O O O O O O O Si O O Si Si O O Si O O Si O O Si O Si O Si O Si O O O Si O O O O O Si Si O O O Si O O O O Si O O Si O O O O O Si O Si O Si Si Si O O O O O Hf O Hf O O Hf Hf Hf Hf Hf O O O Hf O O O O Hf O Hf O O O O O O O O O O O O O Hf O Hf Hf O Hf Hf O O O O Hf Hf O O O Hf O O Hf O Hf Hf Hf O O O Hf O O O O Hf O O O Ga O O O O O O Y O Ga O Y Ga Y O Y O Ga O", "tags": "11101010011010101100010010001110100001111110111101101010100001010011101011112111111121212122222122121222122212212221111121112221112222112212212111111111111111111111", "positions_angstrom": [[5.105, 0.621, 13.517], [7.601, 9.194, 10.399], [3.261, 8.255, 13.923], [6.634, 8.382, 7.562], [2.659, 0.842, 12.224], [3.826, 2.789, 8.877], [8.569, 7.913, 10.404], [9.465, 2.589, 8.33], [0.504, 2.255, 7.866], [8.288, 4.654, 13.839], [1.773, 8.462, 13.288], [0.215, 10.23, 7.824], [6.548, 9.107, 11.617], [9.564, 5.928, 6.143], [8.458, 0.071, 10.739], [0.152, 10.073, 6.188], [0.847, 5.979, 13.413], [9.303, 2.406, 9.887], [8.408, 1.641, 5.893], [4.251, 2.934, 7.338], [5.741, 6.997, 7.564], [4.554, 3.127, 13.624], [5.97, 5.375, 7.485], [7.142, 5.053, 6.421], [6.611, 4.518, 11.55], [5.689, 0.572, 6.155], [8.088, 7.968, 7.019], [10.138, 7.206, 8.453], [1.552, 1.509, 11.305], [2.238, 4.366, 15.09], [5.767, 5.228, 10.407], [8.391, 1.663, 7.528], [3.709, 3.181, 10.431], [6.766, 9.087, 9.004], [2.854, 0.858, 6.201], [1.548, 0.157, 5.529], [4.211, 0.313, 5.485], [1.264, 0.623, 10.006], [9.865, 6.98, 10.103], [7.344, 2.104, 14.484], [4.207, 4.716, 10.499], [9.698, 7.965, 13.643], [4.741, 1.435, 16.294], [4.683, 4.481, 7.038], [0.528, 7.555, 12.807], [5.776, 7.757, 12.104], [5.649, 6.816, 10.766], [0.057, 2.756, 14.464], [3.076, 2.492, 6.276], [9.014, 1.51, 11.194], [0.479, 7.604, 11.182], [6.43, 4.784, 8.921], [9.695, 5.486, 10.699], [9.149, 4.119, 7.934], [7.7, 4.929, 15.38], [2.651, 0.53, 7.811], [4.356, 8.21, 12.736], [9.586, 7.378, 6.92], [9.504, 0.503, 5.495], [8.792, 3.213, 5.494], [6.974, 1.133, 5.304], [2.11, 3.015, 10.906], [6.045, 9.573, 6.65], [3.989, 1.628, 12.96], [5.433, 1.809, 7.192], [8.686, 4.574, 6.44], [0.034, 1.697, 11.924], [1.126, 1.548, 14.785], [1.825, 5.862, 14.806], [1.196, 0.878, 8.445], [8.192, 2.494, 12.143], [10.424, 8.464, 6.022], [8.415, 2.762, 20.034], [10.326, 0.008, 18.0], [3.157, 0.02, 17.892], [8.2, 6.797, 18.068], [10.171, 1.319, 21.88], [3.211, 4.036, 19.512], [6.666, 2.602, 18.154], [6.548, 5.412, 17.977], [4.956, 1.345, 18.41], [10.225, 3.989, 19.596], [10.197, 9.123, 19.516], [6.646, 9.323, 19.557], [6.671, 5.098, 23.269], [3.174, 7.692, 18.093], [4.922, 9.05, 23.633], [4.934, 2.712, 20.012], [4.922, 7.682, 22.163], [1.369, 5.147, 19.009], [3.166, 3.848, 21.683], [6.67, 6.566, 21.874], [10.174, 3.848, 21.686], [10.17, 5.097, 23.272], [3.168, 1.319, 21.878], [8.408, 1.359, 18.341], [4.918, 3.801, 23.634], [1.423, 9.047, 23.635], [8.428, 10.419, 19.742], [10.17, 6.567, 21.878], [4.911, 7.916, 20.041], [1.422, 3.8, 23.646], [1.42, 0.99, 23.695], [8.42, 0.993, 23.694], [0.428, 0.152, 14.478], [8.417, 6.245, 23.692], [6.678, 3.846, 21.686], [4.922, 0.991, 23.687], [4.892, 5.21, 19.895], [4.921, 2.432, 22.162], [6.678, 9.095, 21.68], [1.411, 1.357, 18.438], [1.42, 7.682, 22.16], [1.419, 6.244, 23.693], [8.421, 7.684, 22.161], [4.95, 6.61, 18.458], [8.666, 0.97, 16.342], [10.199, 2.572, 18.203], [1.491, 2.762, 20.054], [6.618, 0.132, 17.924], [10.17, 10.344, 23.266], [3.071, 9.174, 19.555], [1.465, 10.452, 19.868], [6.525, 7.946, 18.027], [3.172, 6.568, 21.878], [6.673, 10.347, 23.265], [10.173, 9.096, 21.679], [8.358, 7.875, 19.944], [6.718, 4.055, 19.524], [1.355, 7.952, 20.011], [1.42, 2.435, 22.169], [8.422, 2.436, 22.167], [3.17, 10.343, 23.265], [8.426, 3.802, 23.644], [1.085, 6.529, 16.113], [8.545, 3.967, 16.357], [3.169, 5.096, 23.27], [6.674, 1.318, 21.875], [4.869, 10.4, 19.81], [4.922, 6.244, 23.696], [8.424, 9.05, 23.636], [6.523, 3.434, 13.194], [3.17, 9.095, 21.678], [8.023, 6.474, 15.824], [3.576, 9.316, 15.109], [2.0, 6.301, 17.668], [3.619, 5.194, 17.611], [3.19, 6.739, 14.55], [8.684, 5.228, 19.278], [9.772, 8.008, 17.754], [2.757, 1.698, 14.414], [6.663, 7.028, 13.238], [6.412, 0.331, 15.219], [1.545, 1.368, 16.382], [8.934, 2.485, 15.339], [6.141, 4.531, 15.088], [9.86, 4.18, 12.381], [3.213, 0.374, 15.968], [4.085, 3.628, 15.764], [7.81, 9.166, 15.184], [9.834, 9.552, 15.941], [4.565, 2.208, 11.408], [7.988, 7.625, 14.263], [3.215, 2.618, 18.106]]}, "structure_after_r2SCAN": {"cell_angstrom": [10.5, 10.5, 29.0], "elements": "O Si Si Si O O O Si O O O O O O O Si O O Si Si O O Si O O Si O O Si O Si O Si O Si O O O Si O O O O O Si Si O O O Si O O O O Si O O Si O O O O O Si O Si O Si Si Si O O O O O Hf O Hf O O Hf Hf Hf Hf Hf O O O Hf O O O O Hf O Hf O O O O O O O O O O O O O Hf O Hf Hf O Hf Hf O O O O Hf Hf O O O Hf O O Hf O Hf Hf Hf O O O Hf O O O O Hf O O O Ga O O O O O O Y O Ga O Y Ga Y O Y O Ga O", "tags": "11101010011010101100010010001110100001111110111101101010100001010011101011112111111121212122222122121222122212212221111121112221112222112212212111111111111111111111", "positions_angstrom": [[5.083, 0.034, 13.278], [7.551, 9.068, 10.422], [3.097, 7.882, 13.785], [6.634, 8.382, 7.562], [2.618, 0.68, 12.294], [3.826, 2.789, 8.877], [8.435, 7.738, 10.374], [9.465, 2.589, 8.33], [0.504, 2.255, 7.866], [8.003, 4.323, 13.908], [1.551, 8.194, 13.34], [0.215, 10.23, 7.824], [6.464, 8.93, 11.61], [9.564, 5.928, 6.143], [8.528, -0.129, 10.722], [0.152, 10.073, 6.188], [0.644, 5.698, 13.162], [9.253, 2.336, 9.907], [8.408, 1.641, 5.893], [4.251, 2.934, 7.338], [5.741, 6.997, 7.564], [4.41, 2.505, 13.438], [5.97, 5.375, 7.485], [7.142, 5.053, 6.421], [7.033, 4.363, 11.52], [5.689, 0.572, 6.155], [8.088, 7.968, 7.019], [10.138, 7.206, 8.453], [1.553, 1.476, 11.379], [2.057, 3.942, 14.612], [5.987, 5.063, 10.487], [8.391, 1.663, 7.528], [3.838, 2.973, 10.457], [6.766, 9.087, 9.004], [2.854, 0.858, 6.201], [1.548, 0.157, 5.529], [4.211, 0.313, 5.485], [1.275, 0.664, 10.016], [9.798, 6.938, 10.033], [7.048, 1.794, 14.442], [4.518, 4.388, 10.83], [9.417, 7.529, 13.532], [4.422, 0.853, 16.224], [4.683, 4.481, 7.038], [0.323, 7.31, 12.762], [5.628, 7.595, 12.047], [5.697, 6.636, 10.721], [-0.237, 2.323, 14.95], [3.076, 2.492, 6.276], [9.032, 1.324, 11.19], [0.353, 7.53, 11.151], [6.43, 4.784, 8.921], [9.608, 5.404, 10.431], [9.149, 4.119, 7.934], [7.279, 4.552, 15.391], [2.651, 0.53, 7.811], [4.106, 7.924, 12.508], [9.586, 7.378, 6.92], [9.504, 0.503, 5.495], [8.792, 3.213, 5.494], [6.974, 1.133, 5.304], [2.293, 2.889, 11.004], [6.045, 9.573, 6.65], [4.202, 1.109, 12.565], [5.433, 1.809, 7.192], [8.686, 4.574, 6.44], [0.019, 1.684, 11.936], [0.624, 0.962, 14.884], [1.632, 5.453, 14.516], [1.196, 0.878, 8.445], [8.037, 2.138, 12.128], [10.424, 8.464, 6.022], [7.978, 2.166, 19.958], [9.678, -0.525, 18.111], [2.798, -0.587, 17.809], [7.783, 6.227, 18.009], [9.699, 0.711, 21.792], [2.748, 3.4, 19.375], [6.202, 2.036, 18.105], [6.122, 4.848, 17.883], [4.51, 0.74, 18.331], [9.783, 3.404, 19.492], [9.709, 8.488, 19.475], [6.171, 8.723, 19.494], [6.199, 4.49, 23.18], [2.713, 7.071, 17.989], [4.45, 8.442, 23.545], [4.396, 2.097, 19.905], [4.45, 7.074, 22.074], [0.906, 4.54, 18.83], [2.695, 3.24, 21.594], [6.199, 5.958, 21.786], [9.702, 3.24, 21.597], [9.698, 4.489, 23.183], [2.697, 0.711, 21.789], [7.948, 0.735, 18.381], [4.446, 3.193, 23.545], [0.952, 8.439, 23.546], [7.898, 9.806, 19.81], [9.698, 5.959, 21.79], [4.437, 7.293, 19.945], [0.951, 3.192, 23.557], [0.948, 0.382, 23.607], [7.949, 0.385, 23.606], [-0.189, -0.209, 14.168], [7.945, 5.637, 23.604], [6.206, 3.238, 21.597], [4.45, 0.383, 23.599], [4.423, 4.598, 19.762], [4.45, 1.824, 22.073], [6.206, 8.487, 21.591], [0.925, 0.722, 18.344], [0.948, 7.074, 22.072], [0.948, 5.636, 23.604], [7.95, 7.076, 22.072], [4.504, 6.007, 18.338], [8.189, 0.529, 16.345], [9.758, 2.0, 18.092], [1.033, 2.173, 19.962], [6.2, -0.444, 17.89], [9.699, 9.736, 23.177], [2.638, 8.546, 19.457], [1.042, 9.84, 19.744], [6.088, 7.357, 17.963], [2.701, 5.96, 21.79], [6.201, 9.739, 23.176], [9.701, 8.488, 21.59], [7.914, 7.26, 19.869], [6.285, 3.494, 19.424], [0.9, 7.351, 19.945], [0.948, 1.827, 22.081], [7.951, 1.828, 22.079], [2.698, 9.735, 23.176], [7.954, 3.194, 23.556], [0.85, 5.982, 15.862], [8.067, 3.624, 16.438], [2.698, 4.488, 23.181], [6.203, 0.71, 21.786], [4.415, 9.798, 19.749], [4.451, 5.636, 23.607], [7.952, 8.442, 23.547], [6.38, 3.102, 13.144], [2.698, 8.487, 21.589], [7.594, 6.096, 15.805], [3.535, 8.865, 14.989], [1.586, 5.662, 17.481], [3.192, 4.557, 17.456], [2.998, 6.349, 14.32], [8.217, 4.636, 19.238], [9.38, 7.424, 17.686], [2.232, 1.279, 14.823], [6.366, 6.798, 13.227], [6.178, -0.089, 15.198], [0.814, 0.114, 16.363], [8.566, 2.125, 15.504], [5.757, 4.129, 14.956], [9.207, 4.174, 12.044], [2.861, -0.215, 15.914], [3.634, 2.979, 15.558], [7.551, 8.767, 15.151], [9.529, 9.194, 15.92], [4.755, 1.759, 11.128], [7.745, 7.232, 14.256], [2.677, 1.986, 17.925]]}, "run_times": ["melt and quench of 2 cells with the learned potential PET-MAD, 64 runs (164 atoms): 1,965 to 5,488 s each on 4 vCPUs (AMD EPYC, Intel Xeon).", "r²SCAN relaxation, 127 runs (164 atoms): 103 to 983 s each on 16 vCPUs (AMD EPYC, Intel Xeon).", "HSE06 single point, 4 runs (164 atoms): 441 to 606 s each on 16 vCPUs (AMD EPYC)."]}